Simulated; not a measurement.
{"formula": "NaCSO3Cl3·H2O", "space_group": "P2_1/c", "property": "electric field gradients and quadrupole couplings", "method": {"name": "r²SCAN+rVV10", "program": "dft", "known_error": "In our tests on 74 crystals, 83 quadrupole couplings of various elements lay typically 10% from the measured ones, and within 25% four times in five, though small ones can be far off."}, "notes": ["The gradients are for atoms at rest. Vzz is the tensor's principal value of largest size. A coupling is the size of eQVzz/h, for the isotope's tabulated quadrupole moment Q (Stone, IAEA, INDC(NDS)-0833, 2021). A site's number counts its element's sites in the structure's order.", "Our tests had no ²H. Where water or a CH₃, NH₃ or NH₄ group turns, a measured coupling is an average, and can be far smaller.", "The remaining notes are on the crystal's structure and ground state.", "The gap in r²SCAN+rVV10 is typically 20 to 30% too narrow, by our tests."], "caution": "Some of these results are doubtful; see the notes after them.", "values": {"sites": {"Na": {"Vzz_1e21_V_per_m2": -0.98, "asymmetry": 0.84, "isotope": "23Na", "quadrupole_coupling_size_MHz": 2.47, "highest_NQR_line_MHz": 1.37}, "H1": {"Vzz_1e21_V_per_m2": 3.92, "asymmetry": 0.1, "isotope": "2H", "quadrupole_coupling_size_MHz": 0.271, "highest_NQR_line_MHz": 0.21}, "H2": {"Vzz_1e21_V_per_m2": 3.77, "asymmetry": 0.1, "isotope": "2H", "quadrupole_coupling_size_MHz": 0.26, "highest_NQR_line_MHz": 0.202}, "C": {"Vzz_1e21_V_per_m2": -2.44, "asymmetry": 0.11}, "S": {"Vzz_1e21_V_per_m2": 1.53, "asymmetry": 0.67, "isotope": "33S", "quadrupole_coupling_size_MHz": 2.56, "highest_NQR_line_MHz": 1.37}, "Cl1": {"Vzz_1e21_V_per_m2": 39.0, "asymmetry": 0.04, "Vzz_axis": "towards a neighbouring C", "isotope": "35Cl", "quadrupole_coupling_size_MHz": 77.1, "highest_NQR_line_MHz": 38.5}, "Cl2": {"Vzz_1e21_V_per_m2": 39.7, "asymmetry": 0.04, "Vzz_axis": "towards a neighbouring C", "isotope": "35Cl", "quadrupole_coupling_size_MHz": 78.4, "highest_NQR_line_MHz": 39.2}, "Cl3": {"Vzz_1e21_V_per_m2": 40.0, "asymmetry": 0.03, "Vzz_axis": "towards a neighbouring C", "isotope": "35Cl", "quadrupole_coupling_size_MHz": 78.9, "highest_NQR_line_MHz": 39.5}, "O1": {"Vzz_1e21_V_per_m2": -13.9, "asymmetry": 0.83, "isotope": "17O", "quadrupole_coupling_size_MHz": 8.62, "highest_NQR_line_MHz": 2.34}, "O2": {"Vzz_1e21_V_per_m2": 12.2, "asymmetry": 0.26, "isotope": "17O", "quadrupole_coupling_size_MHz": 7.53, "highest_NQR_line_MHz": 2.23}, "O3": {"Vzz_1e21_V_per_m2": 12.4, "asymmetry": 0.21, "isotope": "17O", "quadrupole_coupling_size_MHz": 7.67, "highest_NQR_line_MHz": 2.28}, "O4": {"Vzz_1e21_V_per_m2": 12.6, "asymmetry": 0.18, "isotope": "17O", "quadrupole_coupling_size_MHz": 7.8, "highest_NQR_line_MHz": 2.33}}}, "structure": {"cell": {"a": 12.31, "b": 5.778, "c": 10.454, "beta": 105.18}, "sites": [["Na", "4e", 0.0964, 0.0478, 0.2242], ["H", "4e", 0.1275, -0.012, 0.8138], ["H", "4e", 0.1165, 0.1429, 0.9315], ["C", "4e", 0.3221, 0.583, 0.0573], ["S", "4e", 0.1732, 0.5446, 0.0639], ["Cl", "4e", 0.342, 0.0776, 0.4198], ["Cl", "4e", 0.3461, 0.62, 0.5354], ["Cl", "4e", 0.4119, 0.0203, 0.7062], ["O", "4e", 0.0825, 0.1096, 0.8384], ["O", "4e", 0.107, 0.6187, 0.9345], ["O", "4e", 0.1638, 0.6912, 0.1735], ["O", "4e", 0.166, 0.2025, 0.5894]], "relaxed_in": "r²SCAN+rVV10", "starting_structure": "a measured one from the Crystallography Open Database"}, "ground_state": {"method": "r²SCAN+rVV10", "program": "dft", "energy_above_hull_meV_per_atom": 138, "magnetic_order": "none"}, "notes_on_the_results": {"notes": ["By Löwdin's projections, Cl1's p orbital along the axis of Vzz holds 1.23 electrons, and the two across it 1.94 each on average; Cl2's p orbital along the axis of Vzz holds 1.22 electrons, and the two across it 1.93 each on average; Cl3's p orbital along the axis of Vzz holds 1.22 electrons, and the two across it 1.93 each on average. These counts move charge from anions to cations, so they compare only between sites with like neighbours, and to about 0.03 electron. In our tests such counts followed large changes of a gradient, but not always those of about 10%.", "Where the asymmetry is near 1, Vzz's sign and axis say little.", "The remaining notes are on the crystal's structure and ground state.", "Its volume ends 7% smaller than in the measured structure from which it began. The calculation leaves out thermal and zero-point expansion."]}, "run_times": {"this_property": ["r²SCAN+rVV10 single point with electric field gradients (48 atoms, 60 k-points): 21 s on 16 vCPUs (AMD EPYC).", "r²SCAN+rVV10 single point (48 atoms, 60 k-points): 31 s on 16 vCPUs (AMD EPYC).", "Together these used 14 vCPU-minutes."]}}